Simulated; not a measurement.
{"formula": "BiOCl", "space_group": "P4/nmm", "property": "an insulator's quasiparticle gap, as photoemission measures it", "method": {"name": "G₀W₀, starting from the crystal as relaxed in r²SCAN+rVV10", "program": "dft", "settings": {"start": "r²SCAN"}, "as_run": ["G₀W₀ from r²SCAN, by the DFT code, on the structure that r²SCAN+rVV10 relaxed in the DFT code, with the screening's full dependence on frequency and without spin–orbit coupling or phonons."], "by_quantity": ["band gap, least direct gap: G₀W₀ from r²SCAN"], "in_general": "One step of many-body perturbation theory corrects a starting functional's band edges for screened exchange and correlation. Excitons, phonons and spin–orbit coupling, which usually lower absorption edges, are left out. Started from r²SCAN it averaged 0.1 eV above 24 simple solids' measured gaps, and started from HSE06 0.3, scattering by 0.2. From r²SCAN, shallow filled d levels left gaps too narrow, by 1.4 eV in CuCl and 0.5 in ZnO, probably partly because our basis is incomplete. The DFT code calculates the quasiparticle levels. Our own scripts extrapolate them in plane waves and k-points, interpolate the corrections onto the crystal's denser bands, and for heavy atoms may estimate spin–orbit coupling from its effect in r²SCAN."}, "notes": ["G₀W₀ from r²SCAN, by the DFT code, on the structure that r²SCAN+rVV10 relaxed in the DFT code, with the screening's full dependence on frequency and without spin–orbit coupling or phonons."], "caution": "Some of these results are doubtful; see the notes after them.", "values": {"band_gap_by_G₀W₀_from_r²SCAN_in_eV": 4.03, "least_direct_gap_by_G₀W₀_from_r²SCAN_in_eV": 4.36, "excess_of_the_least_direct_gap_over_the_band_gap_by_G₀W₀_from_r²SCAN_in_eV": 0.33}, "structure": {"origin_choice": 2, "cell": {"a": 3.887, "c": 7.377}, "sites": [["Bi", "2c", 0.25, 0.25, 0.17], ["O", "2a", 0.75, 0.25, 0], ["Cl", "2c", 0.25, 0.25, 0.6492]], "relaxed_in": "r²SCAN+rVV10", "starting_structure": "a measured one from the Crystallography Open Database"}, "notes_on_the_results": {"notes": ["Band gap by G₀W₀: 4.03 eV, indirect, from a point near k = (0.39, 0, 0.5) to Z. The least direct gap is 4.36 eV, at Z. Here k is in the reciprocal axes of the conventional cell.", "In r²SCAN without rVV10, G₀W₀'s two edge states lie 3.03 eV apart. With bare exact exchange in place of r²SCAN's exchange and correlation they would lie 9.8 eV apart, so screening takes back 5.8 eV. The quasiparticles' weights Z are 0.78 at the top and 0.83 at the bottom.", "Convergence: 64 k-points, with the screening and the empty bands cut off at 100 eV, give an unconverged 3.68 eV. Extrapolating the mesh, from 32 and 64 points, changes that by 0.00 eV. Extrapolating the basis, by runs with harder PAW files and cutoffs of up to 400 eV on a coarser mesh, and by a remainder that is fitted to higher cutoffs in small cells, changes it by +0.35 eV. An edge lies between the mesh's points, where the correction is interpolated. The numerical error is about ±0.12 eV, mostly from interpolating between the mesh's k-points.", "Spin–orbit coupling narrows r²SCAN's gap by 0.34 eV, and with its effect on each edge G₀W₀ would give about 3.69 eV."], "on_the_method": {"caveats": ["An edge lies between the mesh's points, where the correction is interpolated. The numerical error is about ±0.12 eV, mostly from interpolating between the mesh's k-points."], "uncertainty_of_the_calculation": {"band gap": "0.12 eV"}}}, "run_times": {"this_calculation": ["G₀W₀@r²SCAN quasiparticle energies with their ground state, 5 runs (6 atoms): from 8 s (4 k-points, 281 bands, 100 eV screening cutoff) to 2.4 min (64 k-points, 281 bands, 100 eV screening cutoff) on 4 vCPUs, summing to 5.3 min.", "G₀W₀@r²SCAN quasiparticle energies with their ground state (6 atoms, 4 k-points, 2,060 bands, 400 eV screening cutoff): 2.9 min on 16 vCPUs (AMD EPYC).", "r²SCAN+rVV10 single point with band energies, 2 runs (6 atoms, 72 k-points): 3 s (bands at 3 k-points) and 4 s (bands at 11 k-points) on 4 vCPUs (AMD EPYC).", "r²SCAN single point, 2 runs (6 atoms): 2 s (72 k-points) and 4 s (384 k-points) on 4 vCPUs (AMD EPYC).", "r²SCAN single point with band energies, 5 runs (6 atoms, 72 k-points): from 2 s (bands at 10 k-points) to 5 s (bands at 51 k-points) on 4 vCPUs, summing to 15 s.", "r²SCAN+SOC single point with band energies (6 atoms, 72 k-points, with a search for the band edges over many further k-points): 16 s on 16 vCPUs (AMD EPYC).", "Together these used 74 vCPU-minutes."]}}